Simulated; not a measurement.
{"formula": "BiTeO4", "space_group": "Cc", "property": "band gap", "method": {"name": "HSE06, without phonons or spin–orbit coupling, but for the values that name the coupling", "program": "dft", "known_error": "In our tests on 56 compounds of Tl, Pb or Bi, HSE06 without spin–orbit coupling missed the measured gap by 0.5 eV on average, and was usually too wide."}, "notes": ["The change that spin–orbit coupling makes to the gap is from HSE06 made self-consistent with it.", "In our tests on 16 gaps under 4 eV, HSE06 with the coupling was 0.2 eV narrower than measured on average, and it can be 1 eV narrower in an ionic crystal.", "Coordinates of k are in the reciprocal axes of the conventional cell."], "values": {"band_gap_eV": 3.82, "gap_type": "indirect", "valence_top_at": "zone-boundary point k = (0.5, 0.5, −0.5)", "conduction_bottom_at": "zone-boundary point k = (1, 0, 0)", "least_direct_gap_eV": 3.93, "least_direct_gap_at": "zone-boundary point k = (0.5, 0.5, −0.5)", "band_gap_with_spin_orbit_eV": 3.62, "least_direct_gap_with_spin_orbit_eV": 3.77}, "structure": {"cell": {"a": 12.84, "b": 5.606, "c": 10.297, "beta": 114.69}, "sites": [["Bi", "4a", 0, 0.0352, 0], ["Bi", "4a", 0.2248, 0.4554, 0.5849], ["Te", "4a", 0.0027, 0.4919, 0.239], ["Te", "4a", 0.2727, 0.0803, 0.8569], ["O", "4a", 0.0747, 0.2796, 0.4003], ["O", "4a", 0.1034, 0.2648, 0.8593], ["O", "4a", 0.1056, 0.3786, 0.16], ["O", "4a", 0.1845, 0.101, 0.6517], ["O", "4a", 0.3165, 0.3961, 0.8394], ["O", "4a", 0.3933, 0.0912, 0.3226], ["O", "4a", 0.4032, 0.2546, 0.626], ["O", "4a", 0.4291, 0.2161, 0.0873]], "relaxed_in": "r²SCAN", "starting_structure": "a calculated one from the Materials Project"}, "ground_state": {"method": "r²SCAN", "program": "dft", "energy_above_hull_meV_per_atom": 0, "band_gap_eV": 3.06, "band_gap_with_spin_orbit_eV": 2.89, "magnetic_order": "none"}, "run_times": {"this_property": ["HSE06 single point with band energies, 2 runs (24 atoms): 37 s (24 k-points, bands at 2 k-points) and 37 s (12 k-points, bands at 3 k-points) on 16 vCPUs (AMD EPYC).", "HSE06+SOC single point with band energies (24 atoms, 12 k-points, bands at 3 k-points): 4.6 min on 32 vCPUs (Intel Xeon).", "Together these used 2.8 vCPU-hours."]}}